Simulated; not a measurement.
{"formula": "Mn2TiSnO6", "space_group": "R3", "property": "band gap", "method": {"name": "HSE06, without phonons or spin–orbit coupling, but for the values that name the coupling", "program": "dft", "known_error": "In our tests on 44 magnetic insulators of 3d metals, HSE06 missed the measured gap, mostly an edge of absorption, by 0.7 eV on average, and was usually too wide."}, "notes": ["The least direct gap is taken within one spin.", "HSE06's band edges were sought on its k-mesh, at points where the ground state's bands lie at or near their edges, and where its own levels pointed to a narrower gap. So a place that symmetry doesn't fix is usually taken from those bands, and is only rough.", "Excitations within a partly filled d shell can absorb light far below this gap.", "That is with the moments along c, and is only an estimate, since a magnet's band edges may be other states in the two methods.", "Coordinates of k are in the reciprocal axes of the conventional cell.", "The remaining notes are on the crystal's structure and ground state.", "r²SCAN+U can choose the wrong magnetic order, or give one to a crystal that really has none."], "values": {"band_gap_eV": 3.12, "gap_type": "indirect", "valence_top_at": "near k = (0, 0, 0.55)", "conduction_bottom_at": "zone-boundary point k = (0, 0.5, 1)", "least_direct_gap_eV": 3.33, "least_direct_gap_at": "zone-boundary point k = (0, 0.5, 1)", "band_gap_with_spin_orbit_eV": 3.11, "sizes_of_the_largest_moments_within_atomic_spheres_μB": {"Mn": 4.2}}, "structure": {"cell": {"a": 5.305, "c": 13.85}, "sites": [["Mn", "3a", 0, 0, 0], ["Mn", "3a", 0, 0, 0.4954], ["Ti", "3a", 0, 0, 0.219], ["Sn", "3a", 0, 0, 0.7173], ["O", "9b", 0.0514, 0.7131, 0.2862], ["O", "9b", 0.058, 0.3586, 0.7883]], "relaxed_in": "r²SCAN+U (U = 1.7 eV on Mn and 1.4 eV on Ti)", "starting_structure": "a calculated one from the Alexandria database"}, "ground_state": {"method": "r²SCAN+U", "program": "dft", "energy_above_hull_meV_per_atom": 39, "band_gap_eV": 2.18, "band_gap_with_spin_orbit_eV": 2.17, "magnetic_order": "ferrimagnetic"}, "notes_on_the_results": {"notes": ["Both edges belong to the spin of the negative moments.", "The gap with spin–orbit coupling is HSE06's, less the 0.01 eV that the coupling takes from the gap in r²SCAN+U on this structure.", "The remaining notes are on the crystal's structure and ground state.", "Its opposed Mn moments are equal, as in an antiferromagnet, and it counts as ferrimagnetic only because no symmetry relates their sites."]}, "run_times": {"this_property": ["HSE06 single point with band energies (10 atoms, 4×4×4 k-mesh, bands at 1 k-point, spin-polarised): 33 s on 16 vCPUs (AMD EPYC)."]}}